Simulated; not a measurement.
{"formula": "Sc3CrC3", "space_group": "Cmcm", "property": "Bader charges", "method": {"name": "r²SCAN, with Bader's analysis of the density", "program": "our DFT code", "known_error": "In our tests on over 100 crystals, our DFT code's and VASP's mean charges of an element differed by 0.01 e in the median, and by about 0.3 e at most, in perchlorates, where our DFT code's match a calculation with all the electrons."}, "notes": ["A Bader charge is not an oxidation state: in a salt it's usually smaller, and in an alloy it also counts how the atoms share the space.", "Our own script averages the atoms' charges, and gives any maximum of the density on a bond between two like atoms of a non-metal or metalloid to those atoms.", "Electrons between the atoms, as in an electride, count as an atom's unless the density has a maximum there.", "The remaining notes are on the crystal's structure and ground state.", "r²SCAN puts the magnetic metals Cr, Fe and Co too low in energy beside many of their compounds, so one that has been made can seem unstable, most of all where that element is among its competing phases."], "caution": "The crystal's structure or ground state is in some doubt; see the notes after the results.", "values": {"mean_charges_e": {"Sc": 1.7, "Cr": 0.62, "C": -1.9}, "mean_basin_volumes_Å3": {"Sc": 10.3, "Cr": 14.3, "C": 16.1}}, "structure": {"cell": {"a": 8.172, "b": 9.719, "c": 4.714}, "sites": [["Sc", "4c", 0, 0.1101, 0.25], ["Sc", "8g", 0.2187, 0.3816, 0.25], ["Cr", "4c", 0, 0.6918, 0.25], ["C", "4c", 0, 0.8775, 0.25], ["C", "8g", 0.207, 0.622, 0.25]], "relaxed_in": "r²SCAN", "starting_structure": "a calculated one from the Alexandria database"}, "ground_state": {"method": "r²SCAN", "program": "our DFT code", "energy_above_hull_meV_per_atom": 20, "magnetic_order": "ferromagnetic", "kind_of_order_is_decided_in_this_method": false}, "notes_on_the_results": {"notes": ["The remaining notes are on the crystal's structure and ground state.", "The magnetic order is undecided, since the lowest states are too close to rank with confidence. DFT often gives a metal weak moments that the real one lacks, so this one's may not be real."]}, "run_times": {"this_property": ["Our DFT code, r²SCAN single point with Bader charges (14 atoms, 512 k-points, spin-polarised): 45 s on 16 vCPUs (AMD EPYC)."]}}